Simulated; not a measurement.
{"formula": "La5Sn2Ge", "space_group": "Pbam", "property": "magnetic ground state among collinear orders", "method": {"name": "r²SCAN", "program": "dft", "known_error": "On metals with no moment on V to Ni or in an f shell in our tests, it told rightly whether a magnet has a net moment or is an antiferromagnet in 4 of 7, gave moments to 7 of 18 that have no magnetic order, and made weak magnets' moments several times too large. Its competing phases and elements may have used any of our builds. Put on one zero, their energies agreed within 0.13 meV per atom in nine of ten, but about one magnetic run in fifty ended in another state."}, "notes": ["The moments are spins alone, and a site's is that within a sphere whose radius is about 0.4 of its atom's shortest bond.", "A label such as La1 counts that element's sites, in the structure's order.", "The values with spin–orbit coupling rest on a further run, with no atom moved and the spins started along c. All the others leave it out.", "The polarisation is averaged over about 0.1 eV.", "r²SCAN can give a metal moments that are too large, or that the real one lacks, and can choose the wrong order."], "caution": "Some of these results are doubtful; see the notes after them.", "structure": {"cell": {"a": 8.533, "b": 13.103, "c": 4.8}, "sites": [["La", "2a", 0, 0, 0], ["La", "4g", 0.1466, 0.2918, 0], ["La", "4h", 0.1986, 0.5687, 0.5], ["Sn", "4h", 0.0768, 0.8286, 0.5], ["Ge", "2c", 0, 0.5, 0]], "relaxed_in": "r²SCAN", "starting_structure": "a calculated one from the Alexandria database"}, "values": {"magnetic_order": "ferromagnetic", "kind_of_order_is_decided_in_this_method": false, "net_moment_μB_per_formula_unit": 2.73, "magnetisation_T": 0.12, "site_moments_μB": {"La1": 0.36, "La2": 0.13, "La3": 0.22, "Sn": -0.06, "Ge": -0.08}, "spin_polarisation_at_fermi_level_percent": 45, "with_spin_orbit": {"sizes_of_spin_moments_μB": {"La": {"from": 0.13, "to": 0.36}}, "net_spin_moment_μB_per_formula_unit": 2.76}, "without_it_on_the_same_k_points": {"sizes_of_spin_moments_μB": {"La": {"from": 0.13, "to": 0.36}}, "net_spin_moment_μB_per_formula_unit": 2.75}, "list_of_orders": [{"order": "parallel spins", "energy_meV_per_magnetic_atom": 0}, {"order": "spins opposed in all of the La3–La3 pairs at 5.45 Å (0.2 μB on only 2/3 of the La)", "energy_meV_per_magnetic_atom": 6.2}, {"order": "another order (0.2 μB on only 1/3 of the La)", "energy_meV_per_magnetic_atom": 17.4}]}, "ground_state": {"method": "r²SCAN", "program": "dft", "energy_above_hull_meV_per_atom": 20}, "notes_on_the_results": {"notes": ["By their coarse meshes of k-points, the list's energies can be several meV off.", "The crystal lies 20 meV per atom above another structure of this formula, one built by analogy with a form of La₅TcSn₂, in space group Pnma.", "The magnetic order is undecided, since the lowest states are too close to rank with confidence. One of them has opposed spins and no net moment, and the values are for another.", "No state is clearly lower than this one, of those found from 17 collinear starts. The list's distances and energies, per magnetic atom, are from rougher runs with fewer k-points, on the structure relaxed from parallel spins. With the two compared states relaxed and with the full k-points, the best other state lies 0.2 meV per magnetic atom lower. That is so slight that parallel spins are shown by convention. Most of the moment lies outside the spheres of the atoms that count as magnetic, so these energies aren't couplings between those atoms' spins. The list leaves out further states, from +18.3 up. The atoms that count as magnetic here are 3/5 of the La.", "The best other state, which lay at +6.2 meV per magnetic atom in the rougher runs, has relaxed into a structure that differs from the ground state's by a strain of up to 2.1% and shifts of up to 0.03 Å. A start with parallel spins that is relaxed from there reaches no clearly lower form."]}}